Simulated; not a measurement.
{"formula": "InAs", "space_group": "F-43m", "property": "the elastic constants, and the bulk, shear and Young's moduli", "method": {"name": "small strains, starting from the crystal as relaxed in rev-vdW-DF2", "program": "VASP 6.6.1", "run_in": "rev-vdW-DF2", "as_run": ["VASP strained the relaxed crystal, in rev-vdW-DF2."], "in_general": "The cell is strained slightly along each independent direction, its atoms are relaxed, and the elastic constants are read from the stresses, in the ground state's own method and magnetic order. The moduli are Hill's means for a dense polycrystal at 0 K. They say how a perfect crystal gives at first, and nothing of when it yields or breaks. Our DFT code, VASP or ABINIT gives the forces and stresses, and our own scripts fit the constants to them. Outside our DFT code they also relax the atoms, and they correct VASP's stress for its cutoff."}, "notes": ["VASP strained the relaxed crystal, in rev-vdW-DF2."], "structure": {"cell": {"a": 6.144}, "sites": [["In", "4a", 0, 0, 0], ["As", "4c", 0.25, 0.25, 0.25]], "relaxed_in": "rev-vdW-DF2", "starting_structure": "a measured one from the Crystallography Open Database"}, "values": {"bulk_modulus_in_GPa": 51, "shear_modulus_in_GPa": 25, "Young's_modulus_in_GPa": 64}, "notes_on_the_results": {"notes": ["Elastic constants in GPa (atoms relaxed under strains of about 2%): C₁₁ = 72.3, C₁₂ = 40.0, C₄₄ = 33.5.", "A polycrystal, by Hill's mean: bulk modulus 50.8 GPa, shear modulus 25.0 GPa, Young's modulus 64.4 GPa, Poisson's ratio 0.29."]}, "run_times": {"this_calculation": ["The learned potential PET-OMat, finite-difference Hessian to precondition DFT's relaxation, 2 runs (2 atoms): 8 to 9 s each on 4 vCPUs (AMD EPYC).", "VASP, rev-vdW-DF2 relaxation in a fixed cell for the elastic constants, 2 runs (2 atoms, 19×19×19 k-mesh, 3 steps): 8.3 to 8.4 min each on 16 vCPUs (AMD EPYC).", "Together these used 4.5 vCPU-hours."]}}